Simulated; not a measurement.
{"formula": "Ca2Pd5Zn2In", "space_group": "P4/mbm", "property": "electric field gradients and quadrupole couplings", "method": {"name": "r²SCAN", "program": "our DFT code", "known_error": "In our tests on 74 crystals, 83 quadrupole couplings of various elements lay typically 10% from the measured ones, and within 25% four times in five, though small ones can be far off."}, "notes": ["The gradients are for atoms at rest. Vzz is the tensor's principal value of largest size. A coupling is the size of eQVzz/h, for the isotope's tabulated quadrupole moment Q (Stone, IAEA, INDC(NDS)-0833, 2021). A site's number counts its element's sites in the structure's order.", "Spin–orbit coupling is left out, which can move the gradients at and beside In. In our tests it moved some heavy elements' by next to nothing, and Bi's in Bi₂Se₃ by over half."], "caution": "Some of these results are doubtful; see the notes after them.", "values": {"sites": {"Ca": {"Vzz_1e21_V_per_m2": -1.44, "asymmetry": 0.81, "isotope": "43Ca", "quadrupole_coupling_size_MHz": 1.42, "highest_NQR_line_MHz": 0.282}, "Pd1": {"Vzz_1e21_V_per_m2": -9.59, "asymmetry": 0.55, "isotope": "105Pd", "quadrupole_coupling_size_MHz": 153, "highest_NQR_line_MHz": 43.6}, "Pd2": {"Vzz_1e21_V_per_m2": -5.44, "asymmetry": 0.07, "isotope": "105Pd", "quadrupole_coupling_size_MHz": 86.8, "highest_NQR_line_MHz": 26.0}, "Zn": {"Vzz_1e21_V_per_m2": -5.12, "asymmetry": 0.09, "isotope": "67Zn", "quadrupole_coupling_size_MHz": 15.1, "highest_NQR_line_MHz": 4.52}, "In": {"Vzz_1e21_V_per_m2": 1.41, "asymmetry": 0.0, "Vzz_axis": "along c", "isotope": "115In", "quadrupole_coupling_size_MHz": 26.4, "highest_NQR_line_MHz": 4.4}}}, "structure": {"cell": {"a": 9.779, "c": 3.712}, "sites": [["Ca", "4g", 0.1751, 0.6751, 0], ["Pd", "2c", 0, 0.5, 0.5], ["Pd", "8j", 0.0675, 0.2069, 0.5], ["Zn", "4g", 0.3775, 0.8775, 0], ["In", "2a", 0, 0, 0]], "relaxed_in": "r²SCAN", "starting_structure": "a calculated one from the Alexandria database"}, "ground_state": {"method": "r²SCAN", "program": "our DFT code", "energy_above_hull_meV_per_atom": 3, "magnetic_order": "none"}, "notes_on_the_results": {"notes": ["At In, a coarser mesh of k-points changes the gradient by 10%.", "By Löwdin's projections, In's p orbital along the axis of Vzz holds 0.72 electrons, and the two across it 0.86 each on average. These counts move charge from anions to cations, so they compare only between sites with like neighbours, and to about 0.03 electron. In our tests an imbalance of under 0.2 electron followed the gradient poorly.", "The gradient at Pd1 and Pd2 is what is left of large parts that cancel. In our repeats of gradients over 0.3 × 10²¹ V/m² that passed our other checks, our DFT code's and VASP's sizes differed by over a quarter at 3 of 36 sites of Pd and 12 of 55 of Pt.", "At Ca, Pd1, Pd2 and Zn, a coarser mesh of k-points may change the gradient by up to a quarter, or by 0.04 × 10²¹ V/m² where it is small.", "Where the asymmetry is near 1, Vzz's sign and axis say little."]}, "run_times": {"this_property": ["Our DFT code, r²SCAN single point with electric field gradients, 2 runs (20 atoms): 19 s (550 k-points) and 21 s (252 k-points) on 16 vCPUs (AMD EPYC).", "Our DFT code, r²SCAN single point (20 atoms, 252 k-points): 14 s on 16 vCPUs (AMD EPYC).", "Together these used 14 vCPU-minutes."]}}